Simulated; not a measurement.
{"formula": "Cs2PaNp3O12", "space_group": "P-1", "property": "refractive index and optical absorption", "method": {"name": "r²SCAN by independent particles, moved to HSE06's gap, without excitons, local fields, phonons or spin–orbit coupling", "program": "dft", "known_error": "We have no test on magnets, and in our tests on 54 other crystals with direct gaps over 1.2 eV, it missed the refractive index measured below the gap by 3% on average."}, "notes": ["Spin–orbit coupling, which is left out, splits a partly filled f shell, and may change the gap and this spectrum markedly.", "The onsets share the error of HSE06's gap. We have no test on such magnets, and in our tests on four magnetic dioxides of actinides HSE06 missed the measured gap by 0.3 eV on average.", "Coordinates of k are in the reciprocal axes of the conventional cell.", "The remaining notes are on the crystal's structure and ground state.", "The crystal's structure is within 0.1 Å of space group C2/m.", "Few compounds of Pa have been made, so a missing competing phase is likelier than usual.", "A partly filled 5f shell has several states in r²SCAN, and a calculation can end in one that is up to 0.1 eV per atom above the lowest, with another gap and another ranking of the magnetic orders. An order of the 5f electrons can distort a crystal far more here than it really does: in our tests it strained a cubic one by 3.5%.", "The ground state's moments on neptunium are the spins alone, without the orbital moments that spin–orbit coupling brings. The real moments on neptunium, and their order, may be quite different, or they may vanish.", "r²SCAN puts the filled 5f levels of neptunium too high and the empty ones too low, so the real gap may be much wider than r²SCAN's, as it was by 1.5 to 2 eV in our tests of three dioxides.", "The ground state's two gaps alone don't show whether spin–orbit coupling has inverted the bands.", "With spin–orbit coupling a gap in r²SCAN is usually too narrow, unless the bands are inverted, so it needn't be nearer the real one than the gap without.", "r²SCAN can choose the wrong magnetic order, or give one to a crystal that really has none."], "caution": "Some of these results are doubtful; see the notes after them.", "values": {"refractive_index_at_long_wavelengths": 1.96, "electronic_permittivity": 3.85, "refractive_index_at_589_nm": 2.02, "refractive_index_at_589_nm_by_polarisation": {"at 26° from b": 2.0, "at 54° from a": 2.02, "at 26° from c": 2.03}, "birefringence_at_long_wavelengths": 0.016, "birefringence_at_589_nm": 0.026, "abbe_number": 22, "onset_of_direct_absorption_at_1_per_μm_eV": 3.26, "onset_above_band_gap_eV": 0.16, "onset_of_direct_absorption_at_10_per_μm_eV": 4.73, "direct_absorption_at_589_nm_per_μm": 0, "efficiency_of_an_ideal_solar_cell_0.5_μm_thick_by_direct_absorption_percent": 2.2}, "structure": {"cell": {"a": 7.886, "b": 7.893, "c": 7.897, "alpha": 60.19, "beta": 60.57, "gamma": 60.36}, "sites": [["Cs", "2i", 0.3914, 0.8654, 0.3836], ["Pa", "1a", 0, 0, 0], ["Np", "1c", 0, 0.5, 0], ["Np", "1e", 0.5, 0.5, 0], ["Np", "1g", 0, 0.5, 0.5], ["O", "2i", 0.0646, 0.183, 0.6835], ["O", "2i", 0.0741, 0.2033, 0.0663], ["O", "2i", 0.0806, 0.5507, 0.6669], ["O", "2i", 0.3085, 0.43, 0.3081], ["O", "2i", 0.3157, 0.8163, 0.9331], ["O", "2i", 0.3337, 0.4452, 0.9225]], "relaxed_in": "r²SCAN", "starting_structure": "a calculated one from the Alexandria database"}, "ground_state": {"method": "r²SCAN", "program": "dft", "energy_above_hull_meV_per_atom": 1, "magnetic_order": "ferrimagnetic"}, "notes_on_the_results": {"notes": ["Every transition is moved up by 2.01 eV, which makes the least direct gap 3.14 eV, as in HSE06. The band gap in HSE06 is 3.11 eV, and without phonons nothing is absorbed between the two.", "The transition across r²SCAN's least direct gap, at the zone-boundary point k = (0.5, 0.5, 0.5), is forbidden or nearly so: its Kane energy 2|p|²/m is under 0.01 eV. The first transition at that point whose mean Kane energy is 1 eV or more lies 2.73 eV higher.", "Some polarisation reaches 1 per μm at 3.24 eV, and at 4.64 eV all of them do, a spread of 1.40 eV. The first polarisation lies along a and the last at 41° from b, 79° apart. In between, the strongest absorption falls back to 1.8 per μm, at 3.56 eV.", "Up to 10 eV, the mean ε₂, smoothed by 0.1 eV, has peaks of 0.45 at 3.9 eV, 3.3 at 5.2 eV and 4.0 at 8.3 eV.", "Sunlight (AM1.5G) offers 1.3 mA/cm² above the band gap of 3.11 eV, of which a film 500 nm thick on a mirror, with no reflection at its front, absorbs 0.8. With only the radiative loss of a perfect absorber with that gap, a film's efficiency would be 2.2%. That is as uncertain as the absorption near the edge.", "The shift exceeds the gap that it corrects, so the strength of the absorption near the edge is uncertain. Where that absorption is strong, the index is uncertain too, even at long wavelengths. In a magnet one shift for all transitions is crude, and those within an ion's own shell, which colour many such crystals, are missing. With Pa and Np, spin–orbit coupling could lower the edge by anything from almost nothing to about 1.2 eV, and no value from this spectrum is corrected for that. If p, d or f levels of Pa and Np form a band edge, spin–orbit coupling mixes them, which can brighten a weak or forbidden transition, though not one that parity forbids, and can shrink the spread between polarisations. r²SCAN misplaces the f levels of Pa and Np, so the transitions from or to them are unreliable.", "The remaining notes are on the crystal's structure and ground state.", "The crystal's relaxation began in space group R-3m with 18 atoms in the primitive cell, and didn't keep that symmetry."]}, "run_times": {"this_property": ["HSE06 single point with band energies, 2 runs (18 atoms, 3×3×3 k-mesh, bands at 8 k-points, spin-polarised): 10 to 47 min each on 16 vCPUs (AMD EPYC).", "PBEsol+U single point, with its SCF unconverged (18 atoms, 12 k-points, spin-polarised): 77 s on 4 vCPUs (AMD EPYC).", "PBEsol+U single point, 2 runs (18 atoms, 12 k-points, spin-polarised): 29 to 65 s each on 4 vCPUs (AMD EPYC).", "PBEsol+U search for the lowest filling of the orbitals (18 atoms, 12 k-points, spin-polarised, light settings): 1.9 min on 4 vCPUs (AMD EPYC).", "r²SCAN single point with independent-particle optics, 2 runs (18 atoms, 5×5×5 k-mesh, spin-polarised): 3.5 min (1 k-point for the optics, 74 empty bands) and 27 min (116 empty bands, k·p interpolation between the k-points) on 16 vCPUs (AMD EPYC).", "Together these used 24 vCPU-hours."]}}